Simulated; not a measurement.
{"formula": "ScMg2Pd", "space_group": "F-43m", "property": "orbital make-up of the electronic states", "method": {"name": "r²SCAN, with Löwdin's projections of the states", "program": "our DFT code", "known_error": "In our tests on 61 crystals, our DFT code and VASP agreed within 0.05 eV on a centre and 1 point on a share nine times in ten, but another choice of orbitals often changes a share by 10 to 60% of itself, and typically moves a centre by 0.1 eV, or by 0.3 for an early metal's d and 0.7 for a metal's p."}, "notes": ["Our DFT code projects the states on free atoms' orbitals, made orthogonal by Löwdin's method, and our own script averages over energy, so counts and shares are approximate.", "A shell's centre is the mean energy of the middle 80% of its filled states, over all its element's atoms, and its marks are the means around their 10% and 90% points. Its count includes its share of the bonds, so a formally empty shell has one too.", "Energies are from the Fermi level, and states are counted down to −12 eV, or −17 for Sc 3d. A shell may have gaps between its marks, so its centre is a mean and needn't be a level. Weight in a distant band can pull a mark far out, and the centre too.", "Densities of states are of both spins, and are converged to about 5%, except beside narrow peaks and in dips. Those at the Fermi level are averaged over about 0.1 eV, so beside a steep edge they take in its tail.", "The rest of the states lies in shells that aren't named, such as most elements' outer s, or in no orbital, as between the atoms. Most metals' empty p shells aren't projected on, so their neighbours' counts and shares take in part of that weight.", "The d shell of Sc is wide enough to take in part of the neighbours' states, so its weight in the filled states and at the Fermi level can be too high."], "caution": "The crystal's structure or ground state is in some doubt; see the notes after the results.", "values": {"filled_shells": {"Sc 3d": {"electrons_per_atom": 2.1, "centre_eV": -1.49, "lower_mark_eV": -3.8, "upper_mark_eV": -0.1}, "Pd 4d": {"electrons_per_atom": 9.4, "centre_eV": -3.19, "lower_mark_eV": -3.8, "upper_mark_eV": -2.5}}, "states_at_the_fermi_level_per_eV_per_atom": 0.74, "mean_states_per_eV_per_atom_in_ranges_from_the_fermi_level": {"−1.5 to 0 eV": 0.53, "−0.3 to 0 eV": 0.75, "0 to 0.3 eV": 0.76, "0 to 1.5 eV": 0.45}, "shares_at_the_fermi_level_percent": {"Sc 3d": 60, "Pd 4d": 5, "the rest": 35}, "states_at_the_fermi_level_per_eV_per_atom_of_its_element": {"Sc 3d": 1.77, "Pd 4d": 0.16}}, "structure": {"cell": {"a": 6.7}, "sites": [["Sc", "4a", 0, 0, 0], ["Mg", "4b", 0.5, 0.5, 0.5], ["Mg", "4c", 0.25, 0.25, 0.25], ["Pd", "4d", 0.75, 0.75, 0.75]], "relaxed_in": "r²SCAN", "starting_structure": "a calculated one from the Open Quantum Materials Database"}, "ground_state": {"method": "r²SCAN", "program": "our DFT code", "energy_above_hull_meV_per_atom": 76, "magnetic_order": "none"}, "notes_on_the_results": {"notes": ["Within 1.5 eV of the Fermi level the density of states, per eV and atom and averaged over about 0.1 eV, is highest (0.78) at +0.15 eV. It stays above half of that from −1.08 to +0.38 eV. Within 1.5 eV of the Fermi level it is lowest (0.16) at +0.55 eV.", "The remaining notes are on the crystal's structure and ground state.", "Another structure of this formula, one from OQMD in space group Cmcm, lies 59 meV per atom below the crystal."]}, "run_times": {"this_property": ["Our DFT code, r²SCAN single point with density of states (4 atoms, 9×9×9 k-mesh, 17×17×17 k-mesh for the density of states): 25 s on 4 vCPUs (Intel Xeon)."]}}